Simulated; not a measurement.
{"property": "segregation of a dopant, solute or vacancy to a planar fault", "host": "Zr", "host_structure": "hcp", "fault": "I2 stacking fault on (0 0 0 1)", "guest": "Sc on a site of Zr", "series": ["Guests on sites of Zr at the I2 stacking fault on (0 0 0 1) in hcp Zr"], "definition": "A segregation energy is that of the cell with the guest at a site, less that with it at the reference, 11.6 Å from the fault's middle. A negative one means that the fault binds the guest.", "method": "r²SCAN, with plane waves and PAW, in a fixed periodic cell of 120 sites, in which the faults lie 26 Å apart and the guest 11.2 Å from its images. The learned potential PET-MAD, which knows no charge, relaxed 12 starts, with the guest or its neighbours pushed off each site. r²SCAN relaxed every atom, from each ideal site, keeping each start's symmetry. The plane waves faded out smoothly about a cutoff of 330 eV, with Gaussian smearing of 0.2 eV, and energies are taken to zero width. It was relaxed on 3×3×1 k-points, and its energy is on 6×6×2. The DFT code's search for lower electronic states ran on each final structure, on the coarser mesh, and included magnetic ones. PBEsol and RPBE repeated the main sites as single points on r²SCAN's structures, at 300 and 300 eV. The structures were scaled by 0.986 for PBEsol and 1.007 for RPBE, which brings the pure host to that functional's own volume. There is no spin–orbit coupling, and no vibration or temperature. Neighbours are listed out to 3.89 Å, or to 1.22 times the nearest one's distance if that is more.", "known_errors": "No segregation energy has been checked directly. The changes that they imply in an intrinsic fault's energy missed their check against four measured alloys of Cu and Ag, with 5 to 10% of solute: all fell, as measured, but the median error was 75% (8 mJ/m²), and the three of Cu fell too far. Wider or longer cells, or denser k-meshes, moved the energies of ten substitutional solutes in nonmagnetic elemental metals by 0.005 eV (5%) on average, and at most by 0.02. Larger cells weren't tried in compounds. A search with three times the starts and no symmetry changed one of 13 cases drawn at random, none of them an interstitial, by over 0.01 eV. That was Ni in TiN, by 0.06, which can leave its site in several directions. A metal's expansion is an estimate, corrected by the finer mesh's stress and a guessed stiffness, and can differ by 0.05 Å from its relaxed structure's.", "segregation_energy_on_the_site_nearest_the_fault's_middle_eV": {"r2SCAN": 0.098, "PBEsol": 0.097, "RPBE": 0.088}, "agreement": "The methods agree on the sign. They span 0.01, or 11% of their mean size.", "lowest_site_near_the_fault": {"height_ang": -3.88, "segregation_energy_eV": {"r2SCAN": 0.017, "PBEsol": 0.02, "RPBE": 0.016}}, "sites": [{"height_ang": -1.29, "segregation_energy_eV": {"r2SCAN": 0.098, "PBEsol": 0.097, "RPBE": 0.088}, "r2SCAN": {"without_the_guest": {"stacking": "cubic", "neighbours_ang": "6 Zr at 3.195, 6 Zr at 3.245"}, "neighbours_ang": "3 Zr at 3.201, 2 Zr at 3.209, 1 Zr at 3.221, 6 Zr at 3.247", "move_off_the_site_ang": 0.01, "segregation_on_the_coarser_mesh_eV": 0.066}}, {"height_ang": -3.88, "segregation_energy_eV": {"r2SCAN": 0.017, "PBEsol": 0.02, "RPBE": 0.016}, "r2SCAN": {"without_the_guest": {"stacking": "hexagonal", "neighbours_ang": "6 Zr at 3.195, 6 Zr at 3.245"}, "neighbours_ang": "3 Zr at 3.190, 3 Zr at 3.198, 6 Zr at 3.257", "move_off_the_site_ang": 0.01, "segregation_on_the_coarser_mesh_eV": -0.002}}, {"height_ang": -9.04, "segregation_energy_eV": {"r2SCAN": 0.01}, "r2SCAN": {"without_the_guest": {"stacking": "hexagonal", "neighbours_ang": "6 Zr at 3.185, 6 Zr at 3.245"}, "neighbours_ang": "3 Zr at 3.184, 3 Zr at 3.190, 6 Zr at 3.249", "move_off_the_site_ang": 0.0, "segregation_on_the_coarser_mesh_eV": 0.005}}, {"height_ang": -11.62, "role": "the reference", "stands_at_eV": 0.0, "r2SCAN": {"without_the_guest": {"stacking": "hexagonal", "neighbours_ang": "6 Zr at 3.187, 6 Zr at 3.245"}, "neighbours_ang": "5 Zr at 3.188, 1 Zr at 3.192, 6 Zr at 3.249", "move_off_the_site_ang": 0.0}}], "change_in_the_fault's_energy_for_each_percent_of_those_sites_mJ_per_m2": {"about": "It's an estimate for dilute guests spread at random, with no segregation. One part sums the energies on the 4 atomic planes of Zr nearest the fault, and is uncertain by about 0.7, from the reference alone. The other is from the clean fault's energies in the DFT code under biaxial strains of ±2%, as each per cent changes the lattice by +0.002%, taken as alike along all axes.", "r2SCAN": 4.1, "its_parts": {"from_the_sites": 4.0, "from_the_lattice": 0.0}}, "relaxation_volume_at_the_reference_from_the_cell's_pressure_r2SCAN_ang3": 0.2, "clean_fault_r2SCAN": {"energy_mJ_per_m2": 286, "expansion_along_the_normal_ang": 0.04, "volume_for_each_site_ang3": 23.54}, "perfect_crystal_r2SCAN": {"space_group": "P6_3/mmc (194)", "unstrained_cell_to_which_the_indices_refer": {"a_ang": 3.245, "b_ang": 3.245, "c_ang": 5.155, "alpha": 90.0, "beta": 90.0, "gamma": 120.0}, "bulk_modulus_at_fixed_shape_and_sites_GPa": 95}, "structures_r2SCAN": {"about": "The atoms are those nearest the guest, in Å from it, with z along the fault's normal.", "cell_ang": [[9.734, -5.62, 0.0], [0.0, 11.24, 0.0], [-1.622, -0.937, 25.819]], "at_a_height_of_-1.29_ang": ["Sc 0.000 0.000 0.000", "Zr 1.634 -0.946 -2.584", "Zr -0.002 1.888 -2.584", "Zr -1.638 -0.946 -2.584", "Zr 0.012 -1.870 2.608", "Zr -1.613 0.945 2.608", "Zr 1.637 0.945 2.608", "Zr 1.623 2.811 0.015", "Zr 3.246 0.000 0.015", "Zr -1.623 -2.812 0.016", "Zr 1.622 -2.813 0.015", "Zr -3.247 0.000 0.016", "Zr -1.625 2.811 0.015", "Zr 3.240 1.870 -2.583", "Zr -0.001 -3.743 -2.583", "Zr -3.242 1.870 -2.583", "Zr -3.239 -1.870 2.605", "Zr 3.264 -1.870 2.604", "Zr 0.013 3.762 2.604", "Zr 0.003 0.002 -5.145", "Zr -1.610 -0.929 5.190", "Zr 1.634 -0.930 5.189", "Zr 0.012 1.880 5.189", "Zr 4.866 -0.932 -2.579", "Zr 1.626 4.680 -2.579", "Zr 3.238 -3.751 -2.579", "Zr -1.629 4.680 -2.579", "Zr -1.611 -4.678 2.597", "Zr -4.856 0.944 2.597", "Zr 1.635 -4.678 2.598"], "at_the_reference": ["Sc 0.000 0.000 0.000", "Zr -1.634 -0.943 -2.568", "Zr 1.633 -0.943 -2.568", "Zr 0.000 1.886 -2.568", "Zr 1.632 -0.944 2.574", "Zr -0.001 1.885 2.574", "Zr -1.635 -0.944 2.574", "Zr 1.630 2.811 0.001", "Zr 3.249 0.007 0.001", "Zr -1.619 -2.817 0.001", "Zr 1.619 -2.817 0.001", "Zr -3.249 0.006 0.001", "Zr -1.630 2.811 0.001", "Zr 3.242 1.872 -2.579", "Zr 0.000 -3.744 -2.579", "Zr -3.242 1.872 -2.579", "Zr 3.241 1.871 2.584", "Zr -0.001 -3.745 2.584", "Zr -3.244 1.871 2.584", "Zr -0.002 -0.001 5.128", "Zr 0.002 0.001 -5.129", "Zr 3.239 -3.748 -2.578", "Zr 4.865 -0.931 -2.578", "Zr -1.626 4.679 -2.578", "Zr 1.626 4.679 -2.578", "Zr 3.238 -3.748 2.583", "Zr -1.627 4.679 2.583", "Zr -4.867 -0.933 2.582", "Zr -3.241 -3.748 2.582", "Zr -4.863 -2.808 0.001"]}, "run_times": ["r²SCAN relaxation of the perfect crystal, in the DFT code (2 atoms): 15 s on 8 vCPUs (AMD EPYC).", "r²SCAN relaxation of a fault, with single points of it and of the perfect crystal, in the DFT code (10 atoms): 122 s on 16 vCPUs (AMD EPYC).", "a search of a guest's sites and forms on the learned potential PET-MAD (120 atoms): 32 s on 16 vCPUs (AMD EPYC).", "r²SCAN runs of the wide cell without a guest, in the DFT code, 2 runs (120 atoms): 282 to 317 s each on 16 vCPUs (AMD EPYC 9755, Intel Xeon).", "r²SCAN relaxation and single point of a guest at one site, in the DFT code, 4 runs (120 atoms): 1,183 to 2,675 s each on 16 vCPUs (AMD EPYC, Intel Xeon).", "PBEsol search for the perfect crystal's volume, in the DFT code (2 atoms): 27 s on 8 vCPUs (Intel Xeon).", "PBEsol single points on r²SCAN's structures, in the DFT code, 3 runs (120 atoms): 507 to 640 s each on 16 vCPUs (Intel Xeon 6975P-C).", "RPBE search for the perfect crystal's volume, in the DFT code (2 atoms): 25 s on 8 vCPUs (Intel Xeon).", "RPBE single points on r²SCAN's structures, in the DFT code, 3 runs (120 atoms): 601 to 620 s each on 16 vCPUs (AMD EPYC 9755)."]}